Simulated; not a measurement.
{"formula": "Mg5NiO6", "space_group": "C2/m", "property": "surface energy and band edges", "of": {"face": "(1 3 1)", "termination": "Mg5NiO6, with Mg5NiO6 at 2.10 Å beneath it as cut"}, "method": {"name": "r²SCAN+U (U = 2.4 eV on Ni) on a slab, with HSE06 for the band edges that are marked so", "program": "dft", "known_error": "Magnets with a gap are untested, and on ten faces of other crystals ionisation energies were on average 0.8 eV too low in r²SCAN and 0.4 eV off in HSE06, and up to 1.7 and 1.1 too low. No slab in those tests had a U."}, "notes": ["The slab was started in the crystal's magnetic order, and no other was tried at the face.", "The band edges are the crystal's own, and leave out the face's states in the gap.", "The moments are sizes, for each element's outermost atoms, however deep those lie. Each is within a sphere whose radius is about 0.4 of its atom's shortest bond, so a change in that bond at the face changes the value by that alone.", "The cut breaks 18.9 Mg–O (2.09 to 2.10 Å) and 3.8 Ni–O (2.11 Å) bonds per nm², for the two new faces together.", "With a U, the d or f electrons at a face may have several states, and no other was sought.", "The slab is bare and stoichiometric. A learned potential (PET-OMat) chose its cut and starting positions, from which r²SCAN+U relaxed it, with its middle held. A reconstruction may have been missed.", "The remaining notes are on the crystal's structure and ground state.", "In our tests on oxides of divalent Mn or Ni, the gap in r²SCAN with a U was mostly too narrow, by up to 1.8 eV.", "r²SCAN+U can choose the wrong magnetic order, or give one to a crystal that really has none."], "values": {"surface_energy_J_per_m2": 1.1, "ionisation_energy_eV": 5.17, "electron_affinity_eV": 0.81, "ionisation_energy_hse06_eV": 5.78, "electron_affinity_hse06_eV": 0.14, "gap_at_face_eV": 3.32, "filled_surface_states_above_valence_top_eV": 0.24, "empty_surface_states_below_conduction_bottom_eV": 0.79, "tensile_surface_stress_averaged_over_directions_N_per_m": 3.5, "outer_atoms_move_out_from_slab_middle_A": {"O": 0.02, "Mg": -0.02, "Ni": -0.05}, "moment_within_spheres_of_topmost_atoms_μB": {"Ni": 1.67}, "their_moment_within_spheres_in_the_crystal_μB": {"Ni": 1.69}}, "structure": {"cell": {"a": 5.143, "b": 8.908, "c": 5.142, "beta": 109.47}, "sites": [["Mg", "2a", 0, 0, 0], ["Mg", "4g", 0, 0.3349, 0], ["Mg", "4h", 0, 0.1669, 0.5], ["Ni", "2d", 0, 0.5, 0.5], ["O", "4i", 0.2484, 0, 0.7515], ["O", "8j", 0.2485, 0.1676, 0.2486]], "relaxed_in": "r²SCAN+U (U = 2.4 eV on Ni)", "starting_structure": "a calculated one from the Alexandria database", "slab": {"atoms": 192, "thickness_A": 16.8, "surface_cell": {"a": 8.91, "b": 12.24, "gamma": 76.0}}}, "ground_state": {"method": "r²SCAN+U", "program": "dft", "energy_above_hull_meV_per_atom": 4, "magnetic_order": "antiferromagnetic"}, "run_times": {"this_property": ["The learned potential PET-OMat, first guess at the structure, which DFT may not use (24 atoms): 8 s on 4 vCPUs (AMD EPYC).", "The learned potential PET-OMat, screening and relaxations of candidate slabs, 5 runs: from 10 s (at most 96 atoms) to 2.1 min (at most 200 atoms, 10 faces) on 16 vCPUs, summing to 5.4 min.", "r²SCAN+U relaxation in a fixed cell, 6 runs (spin-polarised, cell with vacuum): from 74 s (120 atoms, 4 k-points, 4 steps) to 3.3 min (192 atoms, 4 k-points, 3 steps) on 16 vCPUs (AMD EPYC), summing to 11 min.", "r²SCAN+U single point, 12 runs (spin-polarised): from 13 s (24 atoms, 72 k-points) to 3.6 min (192 atoms, 6 k-points, cell with vacuum) on 16 vCPUs (AMD EPYC), summing to 14 min.", "r²SCAN+U single point with band energies, 3 runs (spin-polarised, cell with vacuum): from 6.0 min (192 atoms, 6 k-points, bands at 17 k-points) to 6.1 min (192 atoms, 6 k-points, bands at 14 k-points) on 16 vCPUs (AMD EPYC), summing to 18 min.", "r²SCAN+U single point with band energies, 2 runs (24 atoms, bands at 1 k-point, spin-polarised): 17 s (30 k-points) and 17 s (32 k-points) on 4 vCPUs (AMD EPYC).", "HSE06 single point with band energies (24 atoms, 30 k-points, bands at 6 k-points, spin-polarised): 51 s on 16 vCPUs (AMD EPYC).", "HSE06 single point, 3 runs (spin-polarised, cell with vacuum): from 35 min (96 atoms, 3 k-points) to 1.8 h (120 atoms, 4 k-points) on 32 vCPUs (AMD EPYC), summing to 3.6 h.", "Together these used 129 vCPU-hours.", "These runs were for 3 cuts of its faces together."]}}